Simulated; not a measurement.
{"molecule": "CoCp(C4H6)", "what": "How (butadiene)(cyclopentadienyl)cobalt ionises, takes up an electron and breaks into ions, in the gas", "formula": "C9H11Co", "ligands": {"Cp": "cyclopentadienyl", "C4H6": "butadiene"}, "about": "Each species is calculated as one molecule in vacuum, in its lowest form found. Molecules are chosen to fill series, and some have never been made.", "series": ["The ions of MCp(C4H6), in the gas", "The ions of Co(C4H6)X, in the gas", "The ions of CoCpL (L neutral), in the gas", "Ions by the loss of Cp from MCp(C4H6), in the gas", "Ions by the loss of X from Co(C4H6)X, in the gas", "Ions by the loss of Cp from CoCpL (L neutral), in the gas", "Ions by the loss of C4H6 from MCp(C4H6), in the gas", "Ions by the loss of C4H6 from Co(C4H6)X, in the gas", "Ions by the loss of L from CoCpL (L neutral), in the gas"], "method": {"program": "PySCF 2.15.1, with density fitting. Our own code converges most of its orbitals, by direct minimisation, moves the atoms, and does some of its sums in a faster order.", "structures": "Relaxed in ωB97X-D3(BJ) and def2-TZVP (def2-SVP on C and H past 12 atoms), with core potentials beyond Kr, and with diffuse s and p functions for an anion. Differences of its forces gave the harmonic vibrations. Hirshfeld's charges and spins rest on spherical, spin-restricted Hartree–Fock atoms in their ground configurations, with fractional fillings.", "search": "A neutral's shapes, conformers and spins were searched with the learned potential OrbMol-v2, and then with DFT. Each ion was relaxed in its likely spins, first in def2-SVP, from the neutral's structure, from forms that the potential proposed and, with up to 8 atoms, from stretched and bent ones. It's the lowest form that any start reached, even if its bonds changed. Other isomers weren't searched for, and may lie lower. For CoCp(C4H6)⁻, a low form with other bonds that the search had passed over was then tried in ωB97M-V. Whatever its spin, such a further form is given only if, with the shared terms, it's over 0.05 eV below the first in ωB97M-V, and below it in another functional too.", "energies": "Differences of single points on those structures, with all electrons and scalar relativity (X2C), in x2c-TZVPPall with diffuse s, p and d functions (on H, x2c-TZVPall with a diffuse s). Each electronic state is the lowest found in ωB97X-D3(BJ), and the other methods start from it. Open shells are unrestricted, and so is a singlet where that was found to lower it. The main method is ωB97M-V, whose VV10 term is added after convergence, and B2GP-PLYP is a double hybrid. Each species has the spin that is lowest in ωB97M-V, unless all three other functionals put another lower. PBE0, and r²SCAN more so, tend to spread a hole or an extra electron too widely, which makes such ions too stable. An anion counts only if it holds its electron, in ωB97M-V and at its own structure, since the energy of one that doesn't depends on the basis.", "shared_terms": "Every method's value includes the same spin–orbit shift, from two-component X2C with Boettger's screening, in a split-valence basis, with 30% exact and 70% non-collinear Slater exchange, whose spin part is scaled where a transition metal's spin would otherwise change. In tests that scaling itself lowered a state by up to 0.14 eV (2% of an ionisation energy), and which states had it isn't recorded. The shift can also miss much of a degenerate level's lowering, which matters most in small radicals of heavy metals. Adiabatic values and thresholds are for 0 K, with the same unscaled zero-point energies. Vertical ones have none. An affinity is positive where the anion lies below the neutral.", "neutrals_whose_search_was_refined_in_PBE0-D3(BJ)_in_dft": ["CoCp(C4H6)", "Co(C4H6)", "Cp", "CoCp", "1,3-C4H6"]}, "checks_against_measurements": ["On 24 measured vertical ionisation energies of transition metals' compounds (d⁰ and d¹⁰ halides and oxides, metallocenes and two carbonyls), ωB97M-V is off by a mean of 0.22 eV (2.3%), which passes the limit of 5% that was set beforehand, as do its trends. It had no case like this one, so this counts as unchecked.", "On 23 measured adiabatic ionisation energies of transition metals' compounds (small oxides, carbonyls, Cp compounds and three monofluorides), ωB97M-V is off by a mean of 0.22 eV (2.9%), which passes the limit of 5% that was set beforehand, as do its trends. It had no case like this one, so this counts as unchecked.", "On 36 measured adiabatic electron affinities of transition metals' compounds (mostly oxides and carbonyls, with only two halides), ωB97M-V is off by a mean of 0.20 eV (9.8%), which passes the limit of 12% that was set beforehand, as do its trends. It had no case like this one, so this counts as unchecked.", "On 14 measured vertical detachment energies (two thirds of them of metal halides' closed-shell anions), ωB97M-V is off by a mean of 0.13 eV (2.7%), but that is too few to judge. It gave no value for 1 more. Its mean signed error is -2.0%, and its largest is 0.22 eV. Its differences between related molecules are 17% off, and 5 of the 5 that are clearly not zero have the right sign. The other methods' mean errors are PBE0-D3(BJ) 11.1% on 14, r²SCAN-D4 15.0% on 14, B2GP-PLYP-D3(BJ) 5.4% on 14, CCSD(T) 1.2% on 14.", "On 16 measured thresholds of dissociative ionisation (of halomethanes, three hydrides and three carbonyls), ωB97M-V is off by a mean of 0.25 eV (2.1%), which passes the limit of 3% that was set beforehand, as do its trends. It had no case like this one, so this counts as unchecked.", "Vertical affinities and the other thresholds have no check of their own."], "check_of_the_search": "120 of these molecules, of up to 25 atoms, were drawn at random and calculated again from other starts, with twice the search. Of 63 main-group ones, 59 kept their ionisation energies and adiabatic affinity within 0.05 eV (about 0.5% of an ionisation energy), and in 1 a value changed by over 0.2 eV or only one search found the ion. Of 57 with a transition metal, 54 kept their ionisation energies and adiabatic affinity within 0.05 eV (about 0.5% of an ionisation energy), and in none a value changed by over 0.2 eV or only one search found the ion.", "check_in_a_second_code": "Psi4 1.11 repeated ωB97M-V's single points for 56 small molecules drawn at random, from its own first guess and with no search for the electronic state. Of 99 adiabatic ionisation energies and affinities, 88 agree within 0.02 eV (about 0.2% of an ionisation energy, or 1% of an affinity), and 9 differ by over 0.1 eV. In 8 of those Psi4's total energies are the higher, as they would be if it stopped in a higher state. The median difference is 0.3 meV. ", "doubts": ["Some of these results are doubtful; see the notes after them."], "ionisation": {"vertical_ionisation_energy": {"eV": {"ωB97M-V": 6.81, "PBE0-D3(BJ)": 6.69, "r²SCAN-D4": 6.79, "B2GP-PLYP-D3(BJ)": 8.09}, "agreement": "They agree on its sign, and span 1.40 eV (21% of ωB97M-V's).", "of_which_eV": {"spin–orbit": 0.0}}, "adiabatic_ionisation_energy": {"eV": {"ωB97M-V": 6.4, "PBE0-D3(BJ)": 6.35, "r²SCAN-D4": 6.47, "B2GP-PLYP-D3(BJ)": 7.7}, "agreement": "They agree on its sign, and span 1.35 eV (21% of ωB97M-V's).", "of_which_eV": {"zero-point": 0.01, "spin–orbit": 0.0}}, "the_ion's_relaxation_from_the_neutral's_structure_in_ωB97M-V_eV": -0.41, "the_orbital_that_is_emptied_in_ωB97M-V": {"percent_on": {"Co 3d": 83, "C 2p": 13}, "rms_radius_Å": 1.1, "without_that_electron_it_is_a": "doublet"}}, "attachment": {"adiabatic_electron_affinity": {"the_ion_is": "rearranged", "eV": {"ωB97M-V": 0.29, "PBE0-D3(BJ)": 0.27, "r²SCAN-D4": 0.06, "B2GP-PLYP-D3(BJ)": -0.78}, "agreement": "They disagree on its sign, and span 1.07 eV (369% of ωB97M-V's).", "of_which_eV": {"zero-point": 0.19, "spin–orbit": 0.0}}, "anion's_vertical_detachment_energy": {"the_ion_is": "rearranged", "eV": {"ωB97M-V": 0.9, "PBE0-D3(BJ)": 0.85, "r²SCAN-D4": 1.07, "B2GP-PLYP-D3(BJ)": 1.42}, "agreement": "They agree on its sign, and span 0.57 eV (63% of ωB97M-V's).", "of_which_eV": {"spin–orbit": -0.01}}, "the_extra_electron's_orbital_in_the_relaxed_anion_in_ωB97M-V": {"percent_on": {"Co 3d": 91, "C 2p": 6}, "rms_radius_Å": 1.0, "without_that_electron_it_is_a": "triplet"}, "notes": ["At the neutral's structure, CoCp(C4H6)⁻ isn't bound in these calculations, so no vertical affinity is given.", "CoCp(C4H6)⁻ has 2 stretched or broken Co–C bonds (2.85, 3.94 Å).", "A spectrum is unlikely to show the adiabatic value, since that form is so unlike the neutral, and a barrier may lie between them.", "In ωB97M-V a doublet form of CoCp(C4H6)⁻ with the neutral's bonds lies 0.04 eV higher at 0 K, and gives an affinity of 0.25 eV."]}, "breaking": {"a_threshold_is": "The least energy that an electron has to bring, for two parts at rest in their lowest forms. An ion can appear later than that, since no barrier or rate of breaking is calculated, and attachment happens only at the molecule's resonances, which aren't calculated either. A negative threshold means that the step gives out energy. To break a bond into neutrals or an ion pair, an electron usually has to excite the molecule first, which can take several eV more than the energy given. Only the breaks that are listed were calculated, and another, such as one within a ligand or the loss of H2 or HX, may need less.", "breaks": [{"parts": [{"species": "Co(C4H6)", "name": "(butadiene)cobalt", "spins": {"Co(C4H6)": "quartet", "Co(C4H6)⁺": "triplet", "Co(C4H6)⁻": "triplet"}, "in_ωB97M-V_eV": {"adiabatic ionisation energy": 6.12, "adiabatic electron affinity": 0.57}}, {"species": "Cp", "name": "cyclopentadienyl radical", "spins": {"Cp": "doublet", "Cp⁺": "triplet", "Cp⁻": "singlet"}, "in_ωB97M-V_eV": {"adiabatic ionisation energy": 8.32, "adiabatic electron affinity": 1.78}}], "thresholds": [{"bond dissociation energy at 0 K": "CoCp(C4H6) → Co(C4H6) + Cp", "eV": {"ωB97M-V": 3.86, "PBE0-D3(BJ)": 3.67, "r²SCAN-D4": 4.23, "B2GP-PLYP-D3(BJ)": 5.46}, "agreement": "They agree on its sign, and span 1.79 eV (46% of ωB97M-V's).", "of_which_eV": {"zero-point": -0.27, "spin–orbit": 0.0}}, {"dissociative ionisation": "e⁻ + CoCp(C4H6) → Co(C4H6)⁺ + Cp + 2 e⁻", "eV": {"ωB97M-V": 9.98, "PBE0-D3(BJ)": 10.06, "r²SCAN-D4": 10.8, "B2GP-PLYP-D3(BJ)": 11.22}, "agreement": "They agree on its sign, and span 1.24 eV (12% of ωB97M-V's).", "of_which_eV": {"zero-point": -0.24, "spin–orbit": 0.0}, "dissociation_energy_of_CoCp(C4H6)⁺_into_these_in_ωB97M-V_eV": 3.58}, {"dissociative ionisation": "e⁻ + CoCp(C4H6) → Co(C4H6) + Cp⁺ + 2 e⁻", "eV": {"ωB97M-V": 12.17, "PBE0-D3(BJ)": 11.91, "r²SCAN-D4": 12.42, "B2GP-PLYP-D3(BJ)": 13.65}, "agreement": "They agree on its sign, and span 1.74 eV (14% of ωB97M-V's).", "of_which_eV": {"zero-point": -0.19, "spin–orbit": 0.0}, "dissociation_energy_of_CoCp(C4H6)⁺_into_these_in_ωB97M-V_eV": 5.77}, {"dissociative attachment": "e⁻ + CoCp(C4H6) → Co(C4H6)⁻ + Cp", "eV": {"ωB97M-V": 3.28, "PBE0-D3(BJ)": 3.2, "r²SCAN-D4": 3.76, "B2GP-PLYP-D3(BJ)": 5.01}, "agreement": "They agree on its sign, and span 1.81 eV (55% of ωB97M-V's).", "of_which_eV": {"zero-point": -0.34, "spin–orbit": 0.0}, "dissociation_energy_of_CoCp(C4H6)⁻_into_these_in_ωB97M-V_eV": 3.57}, {"dissociative attachment": "e⁻ + CoCp(C4H6) → Co(C4H6) + Cp⁻", "eV": {"ωB97M-V": 2.07, "PBE0-D3(BJ)": 1.94, "r²SCAN-D4": 2.54, "B2GP-PLYP-D3(BJ)": 3.62}, "agreement": "They agree on its sign, and span 1.68 eV (81% of ωB97M-V's).", "of_which_eV": {"zero-point": -0.27, "spin–orbit": 0.0}, "dissociation_energy_of_CoCp(C4H6)⁻_into_these_in_ωB97M-V_eV": 2.36}, {"ion pair": "e⁻ + CoCp(C4H6) → Co(C4H6)⁺ + Cp⁻ + e⁻", "eV": {"ωB97M-V": 8.2, "PBE0-D3(BJ)": 8.33, "r²SCAN-D4": 9.11, "B2GP-PLYP-D3(BJ)": 9.38}, "agreement": "They agree on its sign, and span 1.18 eV (14% of ωB97M-V's).", "of_which_eV": {"zero-point": -0.24, "spin–orbit": 0.0}}]}, {"parts": [{"species": "CoCp", "name": "(cyclopentadienyl)cobalt", "spins": {"CoCp": "triplet", "CoCp⁺": "quartet", "CoCp⁻": "quartet"}, "in_ωB97M-V_eV": {"adiabatic ionisation energy": 6.74, "adiabatic electron affinity": 0.65}}, {"species": "1,3-C4H6", "name": "1,3-butadiene", "spins": {"1,3-C4H6": "singlet", "1,3-C4H6⁺": "doublet"}, "in_ωB97M-V_eV": {"adiabatic ionisation energy": 8.76}, "notes": ["No form of 1,3-C4H6⁻ was found that holds its electron and lies less than 1 eV above 1,3-C4H6, in ωB97X-D3(BJ) and without zero-point energy."]}], "thresholds": [{"bond dissociation energy at 0 K": "CoCp(C4H6) → CoCp + 1,3-C4H6", "eV": {"ωB97M-V": 2.15, "PBE0-D3(BJ)": 2.32, "r²SCAN-D4": 3.14, "B2GP-PLYP-D3(BJ)": 3.35}, "agreement": "They agree on its sign, and span 1.20 eV (56% of ωB97M-V's).", "of_which_eV": {"zero-point": -0.19, "spin–orbit": 0.0}}, {"dissociative ionisation": "e⁻ + CoCp(C4H6) → CoCp⁺ + 1,3-C4H6 + 2 e⁻", "eV": {"ωB97M-V": 8.89, "PBE0-D3(BJ)": 8.96, "r²SCAN-D4": 9.87, "B2GP-PLYP-D3(BJ)": 10.4}, "agreement": "They agree on its sign, and span 1.51 eV (17% of ωB97M-V's).", "of_which_eV": {"zero-point": -0.14, "spin–orbit": -0.01}, "dissociation_energy_of_CoCp(C4H6)⁺_into_these_in_ωB97M-V_eV": 2.48}, {"dissociative ionisation": "e⁻ + CoCp(C4H6) → CoCp + 1,3-C4H6⁺ + 2 e⁻", "eV": {"ωB97M-V": 10.91, "PBE0-D3(BJ)": 11.0, "r²SCAN-D4": 11.76, "B2GP-PLYP-D3(BJ)": 12.15}, "agreement": "They agree on its sign, and span 1.24 eV (11% of ωB97M-V's).", "of_which_eV": {"zero-point": -0.21, "spin–orbit": 0.0}, "dissociation_energy_of_CoCp(C4H6)⁺_into_these_in_ωB97M-V_eV": 4.5}, {"dissociative attachment": "e⁻ + CoCp(C4H6) → CoCp⁻ + 1,3-C4H6", "eV": {"ωB97M-V": 1.5, "PBE0-D3(BJ)": 1.52, "r²SCAN-D4": 2.14, "B2GP-PLYP-D3(BJ)": 2.57}, "agreement": "They agree on its sign, and span 1.07 eV (71% of ωB97M-V's).", "of_which_eV": {"zero-point": -0.25, "spin–orbit": 0.0}, "dissociation_energy_of_CoCp(C4H6)⁻_into_these_in_ωB97M-V_eV": 1.79}, {"ion pair": "e⁻ + CoCp(C4H6) → CoCp⁻ + 1,3-C4H6⁺ + e⁻", "eV": {"ωB97M-V": 10.25, "PBE0-D3(BJ)": 10.2, "r²SCAN-D4": 10.76, "B2GP-PLYP-D3(BJ)": 11.37}, "agreement": "They agree on its sign, and span 1.17 eV (11% of ωB97M-V's).", "of_which_eV": {"zero-point": -0.27, "spin–orbit": 0.0}}]}], "notes": ["In ωB97M-V the lowest dissociative ionisation here is e⁻ + CoCp(C4H6) → CoCp⁺ + 1,3-C4H6 + 2 e⁻, at 8.89 eV. It's the lowest in the other methods too.", "In ωB97M-V the lowest dissociative attachment here is e⁻ + CoCp(C4H6) → CoCp⁻ + 1,3-C4H6, at 1.50 eV. It's the lowest in the other methods too."]}, "structures": [{"species": "CoCp(C4H6)", "spin": "singlet", "in_ωB97X-D3(BJ)": {"parts": [{"part": "Co", "count": 1, "Hirshfeld_charge_e": 0.1}, {"part": "Cp", "count": 1, "distances_Å": {"Co–C": [2.047, 2.048, 2.048, 2.095, 2.103]}, "Hirshfeld_charge_e": 0.0}, {"part": "C4H6", "count": 1, "distances_Å": {"Co–C": [1.964, 1.964, 2.002, 2.002]}, "Hirshfeld_charge_e": -0.09}], "angles_degrees": {"C4H6–Co–Cp": [174]}, "zero_point_energy_eV": 4.764, "atoms_Å": "Co 0.000 0.000 0.000; C -0.059 -1.743 1.162; C 1.176 -1.039 1.314; C 0.901 0.265 1.820; C -0.520 0.370 1.946; C -1.108 -0.872 1.561; H -0.172 -2.759 0.786; H 2.163 -1.431 1.070; H 1.630 1.040 2.049; H -1.064 1.255 2.274; H -2.174 -1.095 1.544; C -0.649 1.706 -0.824; C -1.140 0.552 -1.501; C -0.166 -0.403 -1.915; C 1.191 -0.100 -1.606; H -1.380 2.321 -0.292; H 0.208 2.265 -1.213; H -2.202 0.293 -1.526; H -0.483 -1.393 -2.256; H 1.916 -0.916 -1.691; H 1.608 0.892 -1.807"}}, {"species": "CoCp(C4H6)⁺", "spin": "doublet", "⟨S²⟩_in_ωB97M-V": 0.78, "spins_relaxed": ["doublet", "quartet"], "starts_relaxed": {"by the learned potential": 44, "by DFT": 4}, "in_ωB97X-D3(BJ)": {"parts": [{"part": "Co", "count": 1, "Hirshfeld_charge_e": 0.22, "Hirshfeld_spin": 0.95}, {"part": "Cp", "count": 1, "distances_Å": {"Co–C": [2.054, 2.056, 2.084, 2.123, 2.128]}, "Hirshfeld_charge_e": 0.34, "Hirshfeld_spin": 0.01}, {"part": "C4H6", "count": 1, "distances_Å": {"Co–C": [2.042, 2.043, 2.058, 2.059]}, "Hirshfeld_charge_e": 0.44, "Hirshfeld_spin": 0.03}], "angles_degrees": {"C4H6–Co–Cp": [162]}, "zero_point_energy_eV": 4.77, "atoms_Å": "Co 0.000 0.000 0.000; C -0.190 -1.805 1.101; C 1.085 -1.150 1.311; C 0.841 0.118 1.903; C -0.569 0.299 1.954; C -1.201 -0.920 1.497; H -0.329 -2.799 0.675; H 2.064 -1.584 1.104; H 1.595 0.853 2.188; H -1.088 1.182 2.325; H -2.275 -1.095 1.436; C -0.933 1.609 -0.880; C -1.268 0.431 -1.542; C -0.260 -0.517 -1.958; C 1.094 -0.296 -1.719; H -1.720 2.199 -0.404; H 0.004 2.146 -1.077; H -2.308 0.090 -1.543; H -0.601 -1.516 -2.247; H 1.802 -1.115 -1.861; H 1.532 0.710 -1.713"}}, {"species": "CoCp(C4H6)⁻", "spin": "doublet", "⟨S²⟩_in_ωB97M-V": 0.86, "spins_relaxed": ["doublet", "quartet"], "electronic_energies_of_other_low_spins_over_this_one_eV": {"quartet": {"ωB97M-V": 0.14, "PBE0-D3(BJ)": 0.15, "r²SCAN-D4": 0.52, "B2GP-PLYP-D3(BJ)": 0.64}}, "starts_relaxed": {"by the learned potential": 40, "by DFT": 5}, "in_ωB97X-D3(BJ)": {"parts": [{"part": "Co", "count": 1, "Hirshfeld_charge_e": 0.03, "Hirshfeld_spin": 1.16}, {"part": "Cp", "count": 1, "distances_Å": {"Co–C": [2.132, 2.132, 2.133, 2.133, 2.163]}, "Hirshfeld_charge_e": -0.47, "Hirshfeld_spin": 0.05}, {"part": "C4H6", "count": 1, "distances_Å": {"Co–C": [1.946, 1.981, 2.846, 3.942]}, "Hirshfeld_charge_e": -0.56, "Hirshfeld_spin": -0.2}], "angles_degrees": {"C4H6–Co–Cp": [140]}, "zero_point_energy_eV": 4.573, "atoms_Å": "Co 0.000 0.000 0.000; C -0.403 1.831 1.016; C -0.977 1.873 -0.294; C -1.933 0.815 -0.386; C -1.976 0.137 0.869; C -1.008 0.746 1.723; H 0.358 2.507 1.410; H -0.733 2.587 -1.083; H -2.523 0.563 -1.268; H -2.605 -0.721 1.114; H -0.779 0.446 2.748; C 1.288 -1.450 0.163; C 0.734 -1.404 -1.190; C -0.314 -2.316 -1.623; C -0.723 -2.586 -2.886; H 1.001 -2.288 0.818; H 2.346 -1.169 0.284; H 1.366 -1.002 -1.998; H -0.843 -2.824 -0.802; H -1.562 -3.262 -3.083; H -0.249 -2.108 -3.753"}}], "notes_on_the_results": {"doubts": ["The double hybrid lies 1.28 eV outside the other functionals' range for the vertical ionisation energy (and over 0.6 eV for the adiabatic electron affinity, the adiabatic ionisation energy and 5 thresholds). Either side may be wrong, as where one determinant describes a species badly.", "In the reference determinant of B2GP-PLYP-D3(BJ), CoCp(C4H6)⁺ is a mixture of spins (⟨S²⟩ is 1.48, against 0.75 for a pure doublet), which makes B2GP-PLYP-D3(BJ) less sure.", "The quartet of CoCp(C4H6)⁻ lies too close to its doublet to be sure of its spin.", "In the reference determinant of B2GP-PLYP-D3(BJ), CoCp(C4H6)⁻ is a mixture of spins (⟨S²⟩ is 1.31, against 0.75 for a pure doublet), which makes B2GP-PLYP-D3(BJ) less sure.", "The methods disagree on the spin of Co(C4H6): the doublet is lower in B2GP-PLYP-D3(BJ), by up to 0.02 eV. The relaxed Co(C4H6) is taken as the quartet in every method.", "The methods disagree on the spin of Co(C4H6)⁻: the quintet is lower in B2GP-PLYP-D3(BJ), by up to 0.07 eV. The relaxed Co(C4H6)⁻ is taken as the triplet in every method.", "In ωB97M-V, Co(C4H6)⁻ is a mixture of spins (⟨S²⟩ is 2.47, against 2.00 for a pure triplet), and no energy is corrected for that.", "CoCp⁻ keeps 1 imaginary mode, of up to 175i cm⁻¹, which pushing the atoms that way didn't remove.", "In the reference determinant of B2GP-PLYP-D3(BJ), CoCp(C4H6)⁺ at the neutral's structure is a mixture of spins (⟨S²⟩ is 1.48, against 0.75 for a pure doublet), which makes B2GP-PLYP-D3(BJ) less sure.", "In the reference determinant of B2GP-PLYP-D3(BJ), CoCp(C4H6) at the anion's structure is a mixture of spins (⟨S²⟩ is 2.55, against 2.00 for a pure triplet), which makes B2GP-PLYP-D3(BJ) less sure."]}, "run_times": ["ωB97X-D3(BJ) relaxations of a neutral species, with its vibrations, and its single points in four functionals and with spin–orbit coupling, and its ions at that structure, its Hartree–Fock orbitals and its dipole in small fields, in PySCF, 2 runs (11 to 21 atoms): 1,292 to 3,875 s each on 8 vCPUs (AMD EPYC, Intel Xeon).", "search over the ions' shapes, conformers and spins, with the learned potential OrbMol-v2, 5 runs (10 to 21 atoms): 28 to 278 s each on 4 vCPUs (AMD EPYC).", "ωB97X-D3(BJ) relaxations of a cation, with its vibrations, and its single points in four functionals and with spin–orbit coupling, in PySCF, 2 runs (11 to 21 atoms): 2,150 to 2,319 s each on 8 vCPUs (AMD EPYC, Intel Xeon).", "ωB97X-D3(BJ) relaxations of an anion, with its vibrations, and its single points in four functionals and with spin–orbit coupling, in PySCF, 3 runs (11 to 21 atoms): 1,629 to 4,445 s each on 8 vCPUs (AMD EPYC, Intel Xeon).", "ωB97X-D3(BJ) relaxations of a neutral species, with its vibrations, and its single points in four functionals and with spin–orbit coupling, and its ions at that structure, its Hartree–Fock orbitals and its dipole in small fields, in PySCF, 3 runs (10 to 11 atoms): 207 to 2,433 s each on 4 vCPUs (AMD EPYC).", "ωB97X-D3(BJ) relaxations of a cation, with its vibrations, and its single points in four functionals and with spin–orbit coupling, in PySCF, 3 runs (10 to 11 atoms): 285 to 1,334 s each on 4 vCPUs (AMD EPYC).", "ωB97X-D3(BJ) relaxations of an anion, with its vibrations, and its single points in four functionals and with spin–orbit coupling, in PySCF, 2 runs (10 to 11 atoms): 441 to 3,122 s each on 4 vCPUs (AMD EPYC).", "ωB97X-D3(BJ) relaxations of an anion, in PySCF (10 atoms): 63 s on 4 vCPUs (AMD EPYC)."]}